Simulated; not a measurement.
{"formula": "ZrCoSb", "space_group": "F-43m", "property": "a calculation that gave no result", "of": "relaxed structure and ground state", "method": {"name": "AM05", "program": "VASP 6.6.1", "in_general": "The crystal is relaxed with density functional theory in VASP, a plane-wave PAW code, using AM05, a GGA functional, with spin. DFT starts from a learned potential's guess (PET-MAD or PET-OMat) where that lies near the starting structure, and from the starting structure too where the guess goes far. A few collinear magnetic orders are tried wherever a moment survives, and the relaxation keeps the starting symmetry unless such an order lowers it. All this is at 0 K, for perfectly ordered crystals, without zero-point energy, spin–orbit coupling, a Hubbard U or long-range dispersion forces. VASP gives the energies, forces and stresses, and our own optimiser moves the atoms and the cell, with the stress corrected for the finite cutoff."}, "notes": ["Its times may leave out other runs that it had begun."], "structure": {"relaxed_in": null, "starting_structure": "a calculated one from the Open Quantum Materials Database", "before_relaxation": {"space_group": "F-43m", "cell": {"a": 6.069}, "sites": [["Zr", "4a", 0, 0, 0], ["Co", "4c", 0.25, 0.25, 0.25], ["Sb", "4b", 0.5, 0.5, 0.5]]}}, "notes_on_the_results": {"notes": ["The electrons did not reach self-consistency."]}, "run_times": {"this_calculation": ["The learned potential PET-OMat, first guess at the structure, which DFT may not use (3 atoms): 7 s on 4 vCPUs (Intel Xeon).", "VASP, AM05 single point, with its SCF unconverged, 2 runs (3 atoms, 5×5×5 k-mesh, spin-polarised, light settings): 6.5 to 13 min each on 16 vCPUs.", "VASP, check of an input that wasn't run, unfinished: 2 s on 16 vCPUs (AMD EPYC).", "Together these used 5.2 vCPU-hours."]}}